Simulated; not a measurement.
{"formula": "Ba2GaTiTe5", "space_group": "Cmc2_1", "property": "Bader charges", "method": {"name": "r²SCAN+rVV10, with Bader's analysis of the density", "program": "our DFT code", "known_error": "In our tests on over 100 crystals, our DFT code's and VASP's mean charges of an element differed by 0.01 e in the median, and by about 0.3 e at most, in perchlorates, where our DFT code's match a calculation with all the electrons."}, "notes": ["Sites are numbered by element in the order of the structure's list, and are given only where an element's atoms differ by 0.05 e or more.", "A Bader charge is not an oxidation state: in a salt it's usually smaller, and in an alloy it also counts how the atoms share the space.", "Our own script averages the atoms' charges, and gives any maximum of the density on a bond between two like atoms of a non-metal or metalloid to those atoms.", "The values leave out spin–orbit coupling.", "The remaining notes are on the crystal's structure and ground state.", "Without a U, the gap in r²SCAN+rVV10 of a compound with moments on an open d shell can be several times too narrow.", "r²SCAN+rVV10 can choose the wrong magnetic order, or give one to a crystal that really has none."], "caution": "The crystal's structure or ground state is in some doubt; see the notes after the results.", "values": {"mean_charges_e": {"Ba": 1.4, "Ga": 0.68, "Ti": 1.46, "Te": -0.99}, "charges_of_unlike_sites_e": {"Te1": -0.67, "Te2": -1.13, "Te3": -1.03, "Te4": -1.17, "Te5": -0.94}, "mean_basin_volumes_Å3": {"Ba": 28.1, "Ga": 17.8, "Ti": 12.8, "Te": 43.0}}, "structure": {"cell": {"a": 4.405, "b": 19.767, "c": 13.873}, "sites": [["Ba", "4a", 0, 0.1243, 0], ["Ba", "4a", 0, 0.1328, 0.3787], ["Ga", "4a", 0, 0.4383, 0.2619], ["Ti", "4a", 0, 0.2089, 0.6699], ["Te", "4a", 0, 0.0535, 0.6516], ["Te", "4a", 0, 0.2964, 0.0412], ["Te", "4a", 0, 0.308, 0.3125], ["Te", "4a", 0, 0.3467, 0.6871], ["Te", "4a", 0, 0.5018, 0.4234]], "relaxed_in": "r²SCAN+rVV10", "starting_structure": "a calculated one from the Alexandria database"}, "ground_state": {"method": "r²SCAN+rVV10", "program": "our DFT code", "energy_above_hull_meV_per_atom": 36, "magnetic_order": "antiferromagnetic", "kind_of_order_is_decided_in_this_method": false}, "notes_on_the_results": {"notes": ["The remaining notes are on the crystal's structure and ground state.", "The magnetic order is undecided, since the lowest states are too close to rank with confidence."]}, "run_times": {"this_property": ["Our DFT code, r²SCAN+rVV10 single point with Bader charges (36 atoms, 40 k-points, spin-polarised): 5.7 min on 16 vCPUs (AMD EPYC)."]}}